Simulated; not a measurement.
{"material": "ZrB₂ on CdZnTe₂(110)", "family": "semiconductors under one contact", "design": {"semiconductor": "CdZnTe2", "face": "(110)", "contact": "ZrB2"}, "name": "ZrB₂ on CdZnTe₂(110)", "semiconductor": "CdZnTe2", "semiconductor_face": "(110)", "contact": "ZrB2", "contact_structure": "AlB₂ type", "contact_space_group": "P6/mmm", "spin": "none, so any magnetic order is left out", "terminating_element": null, "segregated_element": null, "method": "Periodic cells of alternating semiconductor and contact, each with two interfaces and its own orientation of the contact, which takes the strain. The learned potential PET-MAD chose each cell's endings and arrangement. Our DFT code then relaxed all but the semiconductor's middle in r²SCAN (PAW, 480 eV). A barrier joins r²SCAN's Fermi level to the bulk's HSE06 band edges through the electrostatic potential in that middle, with spin–orbit coupling in the valence edge. It and the interface energy are means of the cell's two interfaces. The interface energy is against the bulk semiconductor and the strained contact, whose strain energy is the learned potential's, at the chemical potentials given, which are in the middle of any range that is left free, and against the pure element for any added atoms. That with no reservoir has each cell at the potentials that favour it least, of those that the two crystals allow with the difference between the two mixed elements held as given. A relaxation has settled once its forces are under 0.12 eV/Å and the next step promises under 0.03 eV, or once they are under 0.35 eV/Å and two steps have gained under 0.03 eV.", "check_against_measurements": {"summary": "The calculated electron barriers were compared with 84 published values, for cleanly laid metals and a few silicides on 16 semiconductors, and their difference between two semiconductors under one contact was 0.42 eV off (root mean square), or 0.38 eV without two partly finished cases. Diamond, SiC, GaN and ZnO were then set aside, as their barriers had been 0.6 to 1.2 eV off in separate checks of changing the contact, and on the other eleven it was 0.30 eV off, against 0.58 eV for predicting none, with barriers that were 0.16 eV too low on average, and nearly 0.4 eV on ZnS, ZnTe and CdTe. The difference between two contacts on one III–V crystal was worse than predicting none, and so was that between two nitrides or other such compounds on Si or Ge. On Ge, counting a later comparison, six of the seven contacts that were calculated under 0.35 eV measure 0.49 to 0.60. The ordered alloys, InAs, GaSb, AlSb, AlP, BP, BAs, BeTe, CdSe, the polar faces of CdS, compound contacts on any of these but Si and Ge, hole barriers, interface energies and the effect of changing the face are unchecked.", "properties": {"electron barrier": {"bar": "missed, with an error in a change of 0.42 eV, against a bar of 0.40 and 1.50 for predicting no change, once two partly finished cases are counted", "least_change_taken_as_resolved": "0.45 eV"}}, "failed": {"a barrier's change between two contacts on one III–V crystal": "an error in a change of 0.22 eV, against a bar of 0.40 and 0.17 for predicting no change", "a barrier's change between two nitrides or other such compounds on Si or Ge": "an error in a change of 0.36 eV, against a bar of 0.40 and 0.26 for predicting no change"}}, "notes": ["every interface is clean and at 0 K; the search lets the outer 3 to 4 Å of each crystal mix, which for a reactive metal can take up most or all of the contact, as that may be only 11 Å thick", "the search is short and can miss the lowest arrangement, and the barriers have no image lowering or band bending", "the k-mesh is shifted to leave out the zone's centre, so states at a band's very edge aren't sampled; a negative barrier means that the Fermi level lies in the band, and its size is rough", "VASP supplied the band edges' small steps from the k-mesh to the true extrema, and the spin–orbit shift", "the two mixed elements' chemical potentials differ as the energies of formation of CdTe and ZnTe do, or as nearly as the contact allows", "CdZnTe₂ is an ordered crystal, which stands for the alloy with equal parts", "a parent compound's calculated gap is 0.2 to 0.4 eV too narrow, so this crystal's is probably narrower than the real alloy's"], "caution": "Some of these results are doubtful; see the notes after them.", "electron_barrier_eV": 0.42, "hole_barrier_eV": 1.06, "hse06_band_gap_eV": 1.48, "interface_energy_J_per_m2": 1.76, "interface_energy_with_no_reservoir_J_per_m2": 2.62, "values_are": "means over the cells", "cells_without_a_result": 0, "barrier_standard_error_eV": 0.27, "barrier_standard_error_is": "from the difference between a cell's two interfaces", "chemical_potentials_against_the_elements_eV": {"Cd": -0.56, "Zn": -0.56, "Te": -0.56, "Zr": -1.6, "B": -0.8}, "cells": [{"contact_face": "(10-11)", "contact_strains_percent": [0.7, -0.4], "area_angstrom2": 57.0, "formula": "B48Cd12Te26Zn13Zr25", "electron_barrier_eV": 0.51, "hole_barrier_eV": 0.97, "interface_energy_J_per_m2": 2.1, "rough_electron_barriers_at_the_semiconductors_upper_and_lower_faces_from_the_field_in_its_middle_eV": [1.04, -0.02], "k_mesh": [4, 4, 1], "largest_force_eV_per_angstrom": 0.08, "relaxation_settled": true, "thickest_mixed_layer_angstrom": 0.3, "contact_atoms": 73, "contact_atoms_over_3.6_angstrom_from_the_semiconductors": 49, "structure_from_the_learned_potential": {"lattice_angstrom": [[0.0, 6.376, 0.0], [-8.936, 0.0, 0.0], [-3.069, 1.608, 42.006]], "species": ["B", "B", "B", "B", "Zr", "Zr", "Zr", "Zr", "B", "B", "B", "B", "B", "B", "B", "B", "Zr", "Zr", "Zr", "Zr", "B", "B", "B", "B", "Zn", "Zr", "Zn", "Te", "Te", "Te", "Te", "Cd", "Cd", "Zn", "Te", "Zn", "Te", "Te", "Cd", "Te", "Cd", "Zn", "Te", "Zn", "Te", "Te", "Cd", "Te", "Cd", "Zn", "Te", "Zn", "Te", "Te", "Cd", "Te", "Cd", "Zn", "Te", "Zn", "Te", "Te", "Cd", "Te", "Cd", "Te", "Zn", "Zn", "Te", "Cd", "Te", "Te", "Cd", "Zn", "Te", "Te", "B", "B", "B", "B", "Zr", "Zr", "Zr", "Zr", "B", "B", "B", "B", "B", "B", "B", "B", "Zr", "Zr", "Zr", "Zr", "B", "B", "B", "B", "B", "B", "B", "B", "Zr", "Zr", "Zr", "Zr", "B", "B", "B", "B", "B", "B", "B", "B", "Zr", "Zr", "Zr", "Zr", "B", "B", "B", "B"], "cartesian_positions_angstrom": [[-2.277, 0.902, -17.268], [-2.274, 4.088, -17.266], [-6.749, 2.497, -17.257], [-6.75, 5.685, -17.235], [-0.331, 2.495, -16.956], [-0.335, 5.681, -16.931], [-4.794, 0.904, -16.912], [-4.795, 4.09, -16.903], [-2.838, 5.676, -16.567], [-2.83, 2.5, -16.554], [-7.311, 0.9, -16.535], [-7.308, 4.094, -16.528], [-4.001, 5.688, -15.171], [-3.961, 2.498, -15.096], [-8.45, 0.898, -15.077], [-8.431, 4.093, -15.038], [-2.044, 0.883, -14.752], [-6.51, 2.485, -14.742], [-2.038, 4.095, -14.74], [-6.517, 5.712, -14.681], [-0.047, 2.495, -14.525], [-0.051, 5.683, -14.488], [-4.473, 0.912, -14.46], [-4.54, 4.101, -14.403], [-3.742, 5.709, -12.937], [-4.097, 2.571, -12.642], [-0.927, 5.736, -12.526], [-1.175, 2.386, -12.377], [-6.589, 1.303, -12.003], [-4.464, 4.851, -10.313], [-0.046, 5.139, -10.032], [-6.878, 3.287, -10.018], [-2.174, 3.356, -9.696], [-4.518, -0.07, -7.836], [-6.673, 1.499, -7.837], [-8.903, 0.085, -7.72], [-2.275, 1.396, -7.791], [-4.468, 4.912, -5.585], [-6.702, 3.188, -5.585], [-8.936, 4.912, -5.585], [-2.234, 3.188, -5.585], [-4.468, 0.0, -3.351], [-6.702, 1.464, -3.351], [-8.936, 0.0, -3.351], [-2.234, 1.464, -3.351], [-4.468, 4.912, -1.117], [-6.702, 3.188, -1.117], [-8.936, 4.912, -1.117], [-2.234, 3.188, -1.117], [-4.468, 0.0, 1.117], [-6.702, 1.464, 1.117], [-8.936, 0.0, 1.117], [-2.234, 1.464, 1.117], [-4.468, 4.912, 3.351], [-6.702, 3.188, 3.351], [-8.936, 4.912, 3.351], [-2.234, 3.188, 3.351], [-4.468, 0.0, 5.585], [-6.702, 1.464, 5.585], [-8.936, 0.0, 5.585], [-2.234, 1.464, 5.585], [-4.418, 4.929, 7.828], [-6.707, 3.297, 7.726], [-9.004, 4.926, 7.821], [-2.242, 3.093, 7.9], [-6.721, 1.334, 9.802], [-0.191, 0.096, 10.022], [-4.306, 0.113, 10.03], [-2.242, 1.689, 10.305], [-6.752, 3.509, 11.398], [-8.878, 5.068, 12.337], [-4.696, 5.166, 12.354], [-2.421, 4.184, 13.841], [-6.906, 5.804, 14.065], [-2.155, 1.046, 14.118], [-6.594, 2.321, 14.158], [-3.178, 0.933, 16.136], [-7.57, 5.685, 16.146], [-7.654, 2.49, 16.146], [-3.109, 4.111, 16.165], [-5.603, 4.096, 16.374], [-1.138, 5.703, 16.38], [-1.16, 2.524, 16.418], [-5.618, 0.894, 16.445], [-8.162, 4.104, 16.718], [-3.693, 5.694, 16.724], [-3.695, 2.522, 16.754], [-8.165, 0.898, 16.758], [-0.329, 4.105, 18.214], [-0.333, 0.908, 18.214], [-4.8, 2.515, 18.215], [-4.796, 5.693, 18.22], [-2.844, 0.916, 18.6], [-7.313, 2.505, 18.601], [-7.316, 5.69, 18.606], [-2.847, 4.107, 18.612], [-0.902, 5.695, 18.917], [-5.369, 4.102, 18.917], [-0.901, 2.51, 18.923], [-5.37, 0.912, 18.929], [-6.481, 0.914, 20.393], [-6.48, 4.102, 20.392], [-2.01, 2.509, 20.394], [-2.01, 5.699, 20.393], [-0.06, 4.102, 20.754], [-0.06, 0.914, 20.758], [-4.528, 5.697, 20.75], [-4.528, 2.508, 20.752], [-7.038, 2.508, 21.116], [-7.038, 5.695, 21.118], [-2.567, 4.103, 21.117], [-2.568, 0.915, 21.116], [-8.147, 2.509, 22.566], [-8.147, 5.697, 22.567], [-3.677, 4.103, 22.558], [-3.679, 0.915, 22.557], [-1.717, 5.699, 22.928], [-1.717, 2.508, 22.926], [-6.189, 0.914, 22.914], [-6.186, 4.103, 22.92], [-8.703, 4.104, 23.291], [-8.701, 0.915, 23.296], [-4.235, 5.699, 23.277], [-4.236, 2.507, 23.278]]}, "structure_relaxed_in_r2scan": {"lattice_angstrom": [[0.0, 6.376, 0.0], [-8.936, 0.0, 0.0], [-3.075, 1.609, 42.02]], "species": ["B", "B", "B", "B", "Zr", "Zr", "Zr", "Zr", "B", "B", "B", "B", "B", "B", "B", "B", "Zr", "Zr", "Zr", "Zr", "B", "B", "B", "B", "Zn", "Zr", "Zn", "Te", "Te", "Te", "Te", "Cd", "Cd", "Zn", "Te", "Zn", "Te", "Te", "Cd", "Te", "Cd", "Zn", "Te", "Zn", "Te", "Te", "Cd", "Te", "Cd", "Zn", "Te", "Zn", "Te", "Te", "Cd", "Te", "Cd", "Zn", "Te", "Zn", "Te", "Te", "Cd", "Te", "Cd", "Te", "Zn", "Zn", "Te", "Cd", "Te", "Te", "Cd", "Zn", "Te", "Te", "B", "B", "B", "B", "Zr", "Zr", "Zr", "Zr", "B", "B", "B", "B", "B", "B", "B", "B", "Zr", "Zr", "Zr", "Zr", "B", "B", "B", "B", "B", "B", "B", "B", "Zr", "Zr", "Zr", "Zr", "B", "B", "B", "B", "B", "B", "B", "B", "Zr", "Zr", "Zr", "Zr", "B", "B", "B", "B"], "cartesian_positions_angstrom": [[-2.274, 0.898, -17.269], [-2.267, 4.086, -17.265], [-6.741, 2.493, -17.26], [-6.745, 5.682, -17.24], [-0.319, 2.495, -16.939], [-0.331, 5.677, -16.92], [-4.788, 0.896, -16.919], [-4.786, 4.09, -16.909], [-2.835, 5.675, -16.579], [-2.832, 2.496, -16.566], [-7.301, 0.897, -16.55], [-7.302, 4.095, -16.544], [-3.996, 5.679, -15.18], [-3.949, 2.493, -15.114], [-8.437, 0.891, -15.098], [-8.414, 4.093, -15.054], [-2.033, 0.877, -14.75], [-6.497, 2.484, -14.746], [-2.037, 4.087, -14.741], [-6.501, 5.709, -14.683], [0.009, 2.49, -14.524], [-0.01, 5.681, -14.481], [-4.472, 0.902, -14.466], [-4.524, 4.085, -14.426], [-3.661, 5.665, -12.923], [-4.093, 2.506, -12.667], [-0.976, 5.725, -12.526], [-1.153, 2.386, -12.385], [-6.589, 1.322, -11.967], [-4.509, 4.893, -10.267], [-0.098, 5.146, -10.039], [-6.907, 3.306, -10.052], [-2.238, 3.38, -9.699], [-4.525, -0.06, -7.856], [-6.684, 1.509, -7.826], [-8.911, 0.091, -7.741], [-2.285, 1.409, -7.783], [-4.468, 4.912, -5.585], [-6.702, 3.188, -5.585], [-8.936, 4.912, -5.585], [-2.234, 3.188, -5.585], [-4.468, 0.0, -3.351], [-6.702, 1.464, -3.351], [-8.936, 0.0, -3.351], [-2.234, 1.464, -3.351], [-4.468, 4.912, -1.117], [-6.702, 3.188, -1.117], [-8.936, 4.912, -1.117], [-2.234, 3.188, -1.117], [-4.468, 0.0, 1.117], [-6.702, 1.464, 1.117], [-8.936, 0.0, 1.117], [-2.234, 1.464, 1.117], [-4.468, 4.912, 3.351], [-6.702, 3.188, 3.351], [-8.936, 4.912, 3.351], [-2.234, 3.188, 3.351], [-4.468, 0.0, 5.585], [-6.702, 1.464, 5.585], [-8.936, 0.0, 5.585], [-2.234, 1.464, 5.585], [-4.419, 4.932, 7.82], [-6.71, 3.295, 7.746], [-9.0, 4.93, 7.816], [-2.242, 3.107, 7.89], [-6.719, 1.334, 9.803], [-0.192, 0.116, 10.024], [-4.296, 0.128, 10.025], [-2.241, 1.708, 10.286], [-6.762, 3.505, 11.402], [-8.889, 5.049, 12.313], [-4.697, 5.16, 12.322], [-2.443, 4.162, 13.844], [-6.922, 5.791, 14.046], [-2.187, 1.01, 14.137], [-6.591, 2.35, 14.169], [-3.182, 0.93, 16.155], [-7.575, 5.686, 16.164], [-7.659, 2.489, 16.155], [-3.117, 4.109, 16.175], [-5.609, 4.099, 16.411], [-1.141, 5.701, 16.404], [-1.155, 2.527, 16.407], [-5.618, 0.885, 16.437], [-8.155, 4.107, 16.738], [-3.683, 5.689, 16.742], [-3.672, 2.525, 16.778], [-8.147, 0.896, 16.769], [-0.325, 4.105, 18.225], [-0.332, 0.912, 18.212], [-4.796, 2.51, 18.218], [-4.787, 5.689, 18.23], [-2.839, 0.915, 18.589], [-7.306, 2.507, 18.594], [-7.311, 5.688, 18.607], [-2.841, 4.105, 18.61], [-0.895, 5.696, 18.912], [-5.363, 4.099, 18.911], [-0.888, 2.508, 18.917], [-5.354, 0.912, 18.923], [-6.475, 0.914, 20.407], [-6.473, 4.1, 20.407], [-2.007, 2.505, 20.404], [-2.005, 5.699, 20.41], [-0.052, 4.099, 20.761], [-0.05, 0.914, 20.754], [-4.522, 5.694, 20.762], [-4.524, 2.505, 20.75], [-7.037, 2.509, 21.116], [-7.033, 5.693, 21.116], [-2.565, 4.103, 21.116], [-2.566, 0.914, 21.115], [-8.14, 2.509, 22.58], [-8.144, 5.695, 22.575], [-3.677, 4.102, 22.573], [-3.674, 0.914, 22.574], [-1.716, 5.699, 22.92], [-1.715, 2.506, 22.929], [-6.191, 0.914, 22.928], [-6.187, 4.1, 22.925], [-8.703, 4.103, 23.287], [-8.703, 0.912, 23.292], [-4.237, 5.696, 23.277], [-4.233, 2.508, 23.28]]}}, {"contact_face": "(10-10)", "contact_strains_percent": [0.7, -5.6], "area_angstrom2": 85.5, "formula": "B64Cd19Te41Zn18Zr40", "electron_barrier_eV": 0.33, "hole_barrier_eV": 1.15, "interface_energy_J_per_m2": 1.43, "k_mesh": [4, 2, 1], "largest_force_eV_per_angstrom": 0.061, "relaxation_settled": true, "thickest_mixed_layer_angstrom": 0.0, "contact_atoms": 104, "contact_atoms_over_3.6_angstrom_from_the_semiconductors": 76, "structure_from_the_learned_potential": {"lattice_angstrom": [[0.0, 6.376, 0.0], [-13.403, 0.0, 0.0], [0.463, -3.168, 43.666]], "species": ["Zr", "Zr", "Zr", "Zr", "Zr", "Zr", "Zr", "Zr", "B", "B", "B", "B", "B", "B", "B", "B", "B", "B", "B", "B", "B", "B", "B", "B", "Zr", "Zr", "Zr", "Zr", "Zr", "Zr", "Zr", "Zr", "Te", "Te", "Te", "Te", "Cd", "Cd", "Zn", "Te", "Te", "Te", "Zn", "Zn", "Te", "Cd", "Cd", "Cd", "Te", "Te", "Zn", "Te", "Zn", "Te", "Zn", "Te", "Te", "Cd", "Te", "Cd", "Te", "Cd", "Zn", "Te", "Zn", "Te", "Zn", "Te", "Te", "Cd", "Te", "Cd", "Te", "Cd", "Zn", "Te", "Zn", "Te", "Zn", "Te", "Te", "Cd", "Te", "Cd", "Te", "Cd", "Zn", "Te", "Zn", "Te", "Zn", "Te", "Te", "Cd", "Te", "Cd", "Te", "Cd", "Zn", "Zn", "Zn", "Te", "Te", "Te", "Cd", "Cd", "Te", "Te", "Te", "Te", "Zr", "Zr", "Zr", "Zr", "Zr", "Zr", "Zr", "Zr", "B", "B", "B", "B", "B", "B", "B", "B", "B", "B", "B", "B", "B", "B", "B", "B", "Zr", "Zr", "Zr", "Zr", "Zr", "Zr", "Zr", "Zr", "B", "B", "B", "B", "B", "B", "B", "B", "B", "B", "B", "B", "B", "B", "B", "B", "Zr", "Zr", "Zr", "Zr", "Zr", "Zr", "Zr", "Zr", "B", "B", "B", "B", "B", "B", "B", "B", "B", "B", "B", "B", "B", "B", "B", "B"], "cartesian_positions_angstrom": [[-4.732, 5.227, -20.165], [-8.092, 5.228, -20.171], [-8.087, 2.039, -20.168], [-1.388, 5.228, -20.156], [-11.438, 5.23, -20.157], [-11.447, 2.041, -20.15], [-4.732, 2.038, -20.139], [-1.387, 2.039, -20.125], [-6.407, 3.63, -19.217], [-6.407, 0.446, -19.214], [-9.767, 3.636, -19.214], [-9.764, 0.447, -19.214], [-13.119, 3.634, -19.185], [-13.12, 0.449, -19.183], [-3.065, 0.444, -19.175], [-3.063, 3.633, -19.174], [-9.759, 2.04, -18.432], [-6.403, 5.226, -18.428], [-3.064, 5.227, -18.398], [-13.117, 5.228, -18.394], [-6.421, 2.036, -18.353], [-3.063, 2.037, -18.324], [-9.759, 5.23, -18.32], [-13.109, 2.042, -18.281], [-8.08, 3.644, -17.377], [-8.077, 0.428, -17.366], [-11.434, 0.45, -17.338], [-11.432, 3.65, -17.332], [-4.759, 3.67, -17.286], [-1.383, 0.397, -17.273], [-4.758, 0.39, -17.274], [-1.375, 3.68, -17.273], [-9.708, 2.052, -15.434], [-3.094, 5.172, -15.213], [-6.789, 5.183, -15.184], [-12.869, 5.326, -15.154], [-3.147, 2.042, -15.136], [-6.11, 2.073, -15.023], [-13.266, 6.345, -12.464], [-2.175, 1.498, -12.475], [-11.195, 1.601, -12.356], [-6.685, 1.529, -12.276], [-4.397, 0.312, -11.786], [-9.022, 0.394, -11.705], [-0.002, 4.967, -10.157], [-2.128, 3.157, -10.139], [-11.275, 3.147, -10.03], [-6.689, 3.273, -10.008], [-4.396, 4.87, -9.961], [-8.985, 4.871, -9.948], [-8.936, 0.018, -7.753], [-11.18, 1.454, -7.804], [-4.443, 0.028, -7.754], [-6.694, 1.47, -7.841], [-13.409, -0.017, -7.825], [-2.218, 1.486, -7.865], [-8.936, 4.912, -5.585], [-11.169, 3.188, -5.585], [-4.468, 4.912, -5.585], [-6.702, 3.188, -5.585], [-13.403, 4.912, -5.585], [-2.234, 3.188, -5.585], [-8.936, 0.0, -3.351], [-11.169, 1.464, -3.351], [-4.468, 0.0, -3.351], [-6.702, 1.464, -3.351], [-13.403, 0.0, -3.351], [-2.234, 1.464, -3.351], [-8.936, 4.912, -1.117], [-11.169, 3.188, -1.117], [-4.468, 4.912, -1.117], [-6.702, 3.188, -1.117], [-13.403, 4.912, -1.117], [-2.234, 3.188, -1.117], [-8.936, 0.0, 1.117], [-11.169, 1.464, 1.117], [-4.468, 0.0, 1.117], [-6.702, 1.464, 1.117], [-13.403, 0.0, 1.117], [-2.234, 1.464, 1.117], [-8.936, 4.912, 3.351], [-11.169, 3.188, 3.351], [-4.468, 4.912, 3.351], [-6.702, 3.188, 3.351], [-13.403, 4.912, 3.351], [-2.234, 3.188, 3.351], [-8.936, 0.0, 5.585], [-11.169, 1.464, 5.585], [-4.468, 0.0, 5.585], [-6.702, 1.464, 5.585], [-13.403, 0.0, 5.585], [-2.234, 1.464, 5.585], [-8.933, 4.967, 7.913], [-11.055, 3.148, 7.82], [-4.546, 4.838, 7.75], [-6.828, 3.127, 7.868], [-13.367, 4.852, 7.752], [-2.248, 3.243, 7.77], [-13.331, 0.394, 9.492], [-4.56, 0.31, 9.552], [-9.096, 6.323, 10.236], [-2.272, 1.516, 10.047], [-11.153, 1.593, 10.135], [-6.791, 1.485, 10.219], [-2.902, 2.086, 12.79], [-5.876, 2.054, 12.902], [-9.526, 5.334, 12.916], [-2.226, 5.201, 12.955], [-5.907, 5.187, 12.974], [-12.712, 2.076, 13.174], [-7.633, 3.7, 15.032], [-7.625, 0.418, 15.033], [-4.252, 0.41, 15.036], [-4.253, 3.689, 15.049], [-10.987, 3.668, 15.089], [-10.985, 0.473, 15.094], [-0.931, 0.452, 15.127], [-0.931, 3.662, 15.138], [-9.304, 2.063, 16.044], [-12.655, 5.251, 16.085], [-5.947, 2.058, 16.089], [-2.588, 2.058, 16.119], [-9.297, 5.249, 16.159], [-5.947, 5.248, 16.166], [-2.607, 5.248, 16.196], [-12.655, 2.062, 16.205], [-5.95, 3.652, 16.941], [-5.948, 0.464, 16.942], [-9.296, 0.468, 16.947], [-9.298, 3.654, 16.949], [-12.651, 0.466, 16.981], [-2.605, 0.466, 16.981], [-12.649, 3.657, 16.982], [-2.605, 3.65, 16.984], [-7.626, 2.06, 17.889], [-4.28, 2.058, 17.904], [-10.968, 2.061, 17.916], [-10.977, 5.25, 17.921], [-7.624, 5.248, 17.92], [-0.925, 2.059, 17.935], [-0.92, 5.248, 17.937], [-4.28, 5.247, 17.931], [-12.647, 3.66, 18.889], [-9.298, 3.651, 18.87], [-5.952, 3.647, 18.873], [-2.603, 3.65, 18.888], [-12.648, 0.464, 18.889], [-9.297, 0.473, 18.87], [-5.952, 0.474, 18.873], [-2.603, 0.471, 18.888], [-12.65, 2.061, 19.79], [-9.298, 2.061, 19.776], [-5.951, 2.06, 19.775], [-2.602, 2.06, 19.791], [-12.65, 5.249, 19.796], [-9.3, 5.249, 19.776], [-5.951, 5.248, 19.777], [-2.601, 5.248, 19.789], [-10.976, 0.467, 20.715], [-7.625, 0.468, 20.708], [-4.274, 0.466, 20.714], [-0.924, 0.466, 20.721], [-10.976, 3.655, 20.714], [-7.625, 3.654, 20.708], [-4.275, 3.654, 20.715], [-0.924, 3.656, 20.721], [-12.652, 2.062, 21.655], [-9.302, 2.062, 21.637], [-5.948, 2.061, 21.643], [-2.598, 2.06, 21.655], [-12.654, 5.25, 21.656], [-9.302, 5.25, 21.642], [-5.946, 5.249, 21.64], [-2.598, 5.249, 21.656], [-12.654, 0.462, 22.562], [-9.304, 0.47, 22.544], [-5.945, 0.461, 22.545], [-2.597, 0.458, 22.559], [-12.654, 3.661, 22.561], [-9.303, 3.653, 22.544], [-5.945, 3.659, 22.545], [-2.597, 3.662, 22.56]]}, "structure_relaxed_in_r2scan": {"lattice_angstrom": [[0.0, 6.376, 0.0], [-13.403, 0.0, 0.0], [0.462, -3.172, 43.673]], "species": ["Zr", "Zr", "Zr", "Zr", "Zr", "Zr", "Zr", "Zr", "B", "B", "B", "B", "B", "B", "B", "B", "B", "B", "B", "B", "B", "B", "B", "B", "Zr", "Zr", "Zr", "Zr", "Zr", "Zr", "Zr", "Zr", "Te", "Te", "Te", "Te", "Cd", "Cd", "Zn", "Te", "Te", "Te", "Zn", "Zn", "Te", "Cd", "Cd", "Cd", "Te", "Te", "Zn", "Te", "Zn", "Te", "Zn", "Te", "Te", "Cd", "Te", "Cd", "Te", "Cd", "Zn", "Te", "Zn", "Te", "Zn", "Te", "Te", "Cd", "Te", "Cd", "Te", "Cd", "Zn", "Te", "Zn", "Te", "Zn", "Te", "Te", "Cd", "Te", "Cd", "Te", "Cd", "Zn", "Te", "Zn", "Te", "Zn", "Te", "Te", "Cd", "Te", "Cd", "Te", "Cd", "Zn", "Zn", "Zn", "Te", "Te", "Te", "Cd", "Cd", "Te", "Te", "Te", "Te", "Zr", "Zr", "Zr", "Zr", "Zr", "Zr", "Zr", "Zr", "B", "B", "B", "B", "B", "B", "B", "B", "B", "B", "B", "B", "B", "B", "B", "B", "Zr", "Zr", "Zr", "Zr", "Zr", "Zr", "Zr", "Zr", "B", "B", "B", "B", "B", "B", "B", "B", "B", "B", "B", "B", "B", "B", "B", "B", "Zr", "Zr", "Zr", "Zr", "Zr", "Zr", "Zr", "Zr", "B", "B", "B", "B", "B", "B", "B", "B", "B", "B", "B", "B", "B", "B", "B", "B"], "cartesian_positions_angstrom": [[-4.73, 5.232, -20.164], [-8.085, 5.233, -20.162], [-8.088, 2.043, -20.165], [-1.39, 5.232, -20.143], [-11.444, 5.233, -20.147], [-11.448, 2.045, -20.16], [-4.727, 2.042, -20.136], [-1.389, 2.044, -20.118], [-6.404, 3.639, -19.212], [-6.403, 0.446, -19.209], [-9.771, 3.636, -19.224], [-9.768, 0.454, -19.225], [-13.114, 3.638, -19.177], [-13.115, 0.452, -19.174], [-3.062, 0.449, -19.173], [-3.062, 3.637, -19.174], [-9.772, 2.046, -18.446], [-6.396, 5.231, -18.422], [-3.064, 5.231, -18.393], [-13.121, 5.231, -18.377], [-6.434, 2.041, -18.333], [-3.062, 2.042, -18.309], [-9.767, 5.234, -18.33], [-13.102, 2.047, -18.29], [-8.09, 3.653, -17.392], [-8.089, 0.436, -17.383], [-11.423, 0.461, -17.335], [-11.427, 3.641, -17.332], [-4.758, 3.688, -17.312], [-1.375, 0.395, -17.287], [-4.753, 0.387, -17.302], [-1.382, 3.692, -17.294], [-9.654, 2.066, -15.414], [-3.132, 5.189, -15.189], [-6.822, 5.201, -15.172], [-12.841, 5.335, -15.132], [-3.125, 2.057, -15.173], [-6.073, 2.089, -15.025], [-13.232, 6.298, -12.532], [-2.167, 1.465, -12.478], [-11.205, 1.607, -12.343], [-6.708, 1.497, -12.271], [-4.394, 0.306, -11.81], [-9.046, 0.393, -11.697], [-0.005, 4.965, -10.148], [-2.122, 3.141, -10.192], [-11.294, 3.135, -10.037], [-6.695, 3.266, -10.059], [-4.397, 4.859, -9.968], [-8.994, 4.86, -9.941], [-8.932, 0.022, -7.775], [-11.184, 1.448, -7.783], [-4.443, 0.028, -7.782], [-6.691, 1.48, -7.838], [-13.421, -0.019, -7.849], [-2.221, 1.496, -7.861], [-8.936, 4.912, -5.585], [-11.169, 3.188, -5.585], [-4.468, 4.912, -5.585], [-6.702, 3.188, -5.585], [-13.403, 4.912, -5.585], [-2.234, 3.188, -5.585], [-8.936, 0.0, -3.351], [-11.169, 1.464, -3.351], [-4.468, 0.0, -3.351], [-6.702, 1.464, -3.351], [-13.403, 0.0, -3.351], [-2.234, 1.464, -3.351], [-8.936, 4.912, -1.117], [-11.169, 3.188, -1.117], [-4.468, 4.912, -1.117], [-6.702, 3.188, -1.117], [-13.403, 4.912, -1.117], [-2.234, 3.188, -1.117], [-8.936, 0.0, 1.117], [-11.169, 1.464, 1.117], [-4.468, 0.0, 1.117], [-6.702, 1.464, 1.117], [-13.403, 0.0, 1.117], [-2.234, 1.464, 1.117], [-8.936, 4.912, 3.351], [-11.169, 3.188, 3.351], [-4.468, 4.912, 3.351], [-6.702, 3.188, 3.351], [-13.403, 4.912, 3.351], [-2.234, 3.188, 3.351], [-8.936, 0.0, 5.585], [-11.169, 1.464, 5.585], [-4.468, 0.0, 5.585], [-6.702, 1.464, 5.585], [-13.403, 0.0, 5.585], [-2.234, 1.464, 5.585], [-8.929, 4.971, 7.893], [-11.043, 3.148, 7.836], [-4.549, 4.832, 7.746], [-6.84, 3.11, 7.91], [-13.359, 4.85, 7.741], [-2.248, 3.238, 7.813], [-13.31, 0.396, 9.485], [-4.562, 0.295, 9.573], [-9.124, 6.287, 10.286], [-2.254, 1.49, 10.038], [-11.145, 1.602, 10.127], [-6.793, 1.458, 10.22], [-2.938, 2.102, 12.78], [-5.887, 2.07, 12.928], [-9.56, 5.342, 12.894], [-2.193, 5.214, 12.935], [-5.877, 5.201, 12.949], [-12.764, 2.084, 13.164], [-7.627, 3.708, 15.049], [-7.634, 0.412, 15.042], [-4.257, 0.404, 15.059], [-4.252, 3.704, 15.069], [-10.987, 3.654, 15.088], [-10.992, 0.478, 15.09], [-0.921, 0.454, 15.14], [-0.92, 3.668, 15.149], [-9.313, 2.063, 16.046], [-12.647, 5.25, 16.086], [-5.948, 2.059, 16.066], [-2.576, 2.057, 16.091], [-9.294, 5.248, 16.133], [-5.946, 5.248, 16.15], [-2.614, 5.247, 16.179], [-12.642, 2.062, 16.202], [-5.948, 3.653, 16.931], [-5.948, 0.466, 16.93], [-9.299, 0.468, 16.93], [-9.3, 3.654, 16.933], [-12.646, 0.47, 16.982], [-2.607, 0.462, 16.966], [-12.643, 3.653, 16.981], [-2.606, 3.656, 16.97], [-7.622, 2.06, 17.875], [-4.284, 2.059, 17.894], [-10.966, 2.061, 17.916], [-10.969, 5.249, 17.903], [-7.621, 5.248, 17.9], [-0.922, 2.06, 17.922], [-0.926, 5.249, 17.919], [-4.281, 5.248, 17.921], [-12.647, 3.658, 18.889], [-9.296, 3.651, 18.871], [-5.951, 3.646, 18.876], [-2.603, 3.649, 18.885], [-12.647, 0.463, 18.889], [-9.296, 0.47, 18.872], [-5.951, 0.474, 18.876], [-2.603, 0.47, 18.885], [-12.649, 2.06, 19.781], [-9.3, 2.06, 19.766], [-5.951, 2.06, 19.768], [-2.602, 2.06, 19.78], [-12.648, 5.249, 19.789], [-9.296, 5.249, 19.766], [-5.954, 5.248, 19.769], [-2.603, 5.248, 19.778], [-10.976, 0.466, 20.715], [-7.624, 0.467, 20.71], [-4.274, 0.466, 20.715], [-0.924, 0.465, 20.721], [-10.975, 3.654, 20.714], [-7.624, 3.653, 20.71], [-4.274, 3.654, 20.716], [-0.925, 3.655, 20.721], [-12.656, 2.06, 21.663], [-9.303, 2.061, 21.64], [-5.945, 2.06, 21.651], [-2.594, 2.06, 21.66], [-12.652, 5.248, 21.663], [-9.302, 5.249, 21.648], [-5.946, 5.248, 21.65], [-2.597, 5.248, 21.662], [-12.656, 0.462, 22.558], [-9.304, 0.469, 22.54], [-5.946, 0.461, 22.544], [-2.598, 0.457, 22.554], [-12.656, 3.659, 22.557], [-9.305, 3.652, 22.54], [-5.946, 3.658, 22.545], [-2.598, 3.662, 22.554]]}}], "notes_on_the_results": {"notes": ["in cell 2 the two interfaces together are rich in the semiconductor's anions, as the search could choose among a face's endings and add atoms; a real contact with fewer to draw on could have another barrier", "at electron barriers under 0.16 eV the Fermi level is inside r²SCAN's own conduction band, whose electrons may hold the barrier up", "the search could add or remove atoms at the chemical potentials given, as if from a reservoir, and the interface energy includes what that gained; had the two crystals been their only source, with pure elements left over or the alloy's proportions shifted, the same cells would give 2.62 J/m², or less if those elements reacted in turn"]}, "run_times": ["structure search with the learned potential PET-MAD, 3 runs (124 to 182 atoms): 419 to 1,490 s each on 16 vCPUs (AMD EPYC, Intel Xeon).", "r²SCAN relaxation in our DFT code, 2 runs (124 to 182 atoms): 109 to 339 s each on 16 vCPUs (AMD EPYC).", "r²SCAN single point in our DFT code (124 atoms): 727 s on 16 vCPUs (AMD EPYC).", "r²SCAN single point in our DFT code (182 atoms): 290 s on 16 vCPUs (AMD EPYC)."]}